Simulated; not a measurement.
{"formula": "CsCoRu2O8", "space_group": "R-3", "property": "magnetocrystalline anisotropy and orbital moments", "method": {"name": "r²SCAN with spin–orbit coupling, by second variation with a local stand-in for r²SCAN's exchange–correlation kernel in the spins' response", "program": "dft", "known_error": "On 20 ferromagnetic metals in our tests, given their measured structures and orders, it had the measured easy direction for 15 and the anisotropy constant within a factor of two for 10, but another order can reverse its sign."}, "notes": ["These values belong to the calculated collinear order, which may well not be the real one, and another order would have others.", "The finest k-mesh has 1,568 points, with 118 empty bands and a smearing of 0.1 eV.", "In the calculated order, spins are opposed in all of the Co–Ru pairs at 3.45 Å and in none of the Ru–Ru pairs at 4.54 Å. The real crystal's pattern can be another.", "An element's sites are numbered as they come in the structure.", "The remaining notes are on the crystal's structure and ground state.", "r²SCAN+U can choose the wrong magnetic order, or give one to a crystal that really has none."], "caution": "The crystal's structure or ground state is in some doubt; see the notes after the results.", "structure": {"cell": {"a": 5.211, "c": 25.945}, "sites": [["Cs", "3a", 0, 0, 0], ["Co", "3b", 0, 0, 0.5], ["Ru", "6c", 0, 0, 0.2321], ["O", "6c", 0, 0, 0.2989], ["O", "18f", 0.0017, 0.3625, 0.1216]], "relaxed_in": "r²SCAN+U (U = 2.3 eV on Co)", "starting_structure": "a calculated one from the Alexandria database"}, "values": {"anisotropy_constant_MJ_per_m3": null}, "ground_state": {"method": "r²SCAN+U", "program": "dft", "energy_above_hull_meV_per_atom": 86, "magnetic_order": "ferrimagnetic", "kind_of_order_is_decided_in_this_method": false}, "notes_on_the_results": {"notes": ["None of the figures below is given as a value, since it is an oxide or a halide that comes out as a metal, which is often false and then spoils the anisotropy.", "Spin–orbit coupling is added to the collinear state by second variation. In r²SCAN the spin moments within atomic spheres are Co 2.45, Ru −0.57, O1 −0.16, O2 −0.07 μB. This calculation leaves out the U, so its moments and gap differ from the ground state's. The magnetic atoms are taken to be those of Co and Ru.", "The easiest direction comes out as [1 1 −3]. Spins along [−0.56 1 0] cost 0.289 meV per magnetic atom more, and along [1 0.83 0.01], the hardest, 0.304. The barrier between the first two is K = 0.68 MJ/m³, to within about 0.06 from the k-points and their smearing. The order has less symmetry than the crystal, and these directions are for one of its domains.", "Orbital moments within atomic spheres, in second variation, with the spins along [1 1 −3] and then along [−0.56 1 0], and positive where parallel to the atom's spin: Co 0.096 and 0.083; Ru −0.036 and −0.034; O1 −0.006 and 0.008; O2 0.006 and 0.000 μB.", "The remaining notes are on the crystal's structure and ground state.", "The magnetic order is undecided, since the states that were compared may fill their orbitals differently.", "A distortion to a lower symmetry strains the crystal by up to 2.0% and shifts atoms by up to 0.05 Å, which is averaged out in the structure that is given.", "The ground state's Fermi level lies about 0.1 eV below a gap of about 0.6 eV, with 1 hole between them for every 12 atoms.", "The crystal comes out as a metal with its U, which suits insulators: a U favours moments, and an order of charges or orbitals that would open a gap can be missed.", "The ground state leaves out spin–orbit coupling, which is strong on Ru, and can change or remove the moments, and with them the order and any gap."]}, "run_times": {"this_property": ["r²SCAN single point with force-theorem magnetic anisotropy, 2 runs (12 atoms, 196 k-points, spin-polarised): 1.7 min and 6.3 min (1,568-point k-mesh for the non-self-consistent bands) on 16 vCPUs (Intel Xeon).", "pymatgen, Ewald sums of magnetic dipoles: 2 s on 4 vCPUs (AMD EPYC).", "Together these used 2.1 vCPU-hours."]}}